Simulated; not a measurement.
{"formula": "Mn6CoRu", "space_group": "Cmmm", "property": "optical response and colour of a metal", "method": {"name": "r²SCAN", "program": "dft", "known_error": "In our tests on 21 metals, its reflectance near 633 nm missed the measured one by 4 percentage points in the median, but by 19 to 28 in copper, TiN and AuAl₂, and in an earlier test by 38 in VN."}, "notes": ["The spectrum is that of independent particles, without local fields or spin–orbit coupling. The free electrons' damping isn't calculated, but taken as 0.1 eV. The transitions between bands are smeared by 0.1 eV, and their lifetimes, which would smooth peaks and dips, are left out.", "A reflectance is a flat surface's at normal incidence, and the colour is that of its mirror reflection in daylight. They and ε are means over polarisations. The film is free-standing and has that mean ε, and the sunlight is AM1.5G. The sphere is far smaller than the wavelength, and a value for a range is a mean over photon energy.", "These are the figures of the magnetic order that is given, and can change much with that order. The plasma energy and colour can be far off if the moments are false.", "The lowest plasmon is taken as the first energy at which ε₁ rises through zero with an ε₂ under 2, or under 5 if that zero is sharp. The strongest peak of energy loss can lie far higher. Over 8 eV ε₁ often grazes zero, so the plasmon can be many eV wide, and another zero could have counted. Its energy hasn't been tested against measurement.", "The remaining notes are on the crystal's structure and ground state.", "r²SCAN puts the magnetic metals Cr, Fe and Co too low in energy beside many of their compounds, so one that has been made can seem unstable, most of all where that element is among its competing phases.", "r²SCAN can give a metal moments that are too large, or that the real one lacks, and can choose the wrong order.", "r²SCAN's large moments on Mn made several metals' volumes over 5% too large in our tests."], "values": {"unscreened_plasma_energy_of_free_electrons_eV": 3.05, "least_unscreened_plasma_energy_over_polarisations_eV": 2.76, "polarisation_of_plasmon_and_onset": "along a", "lowest_plasmon_eV": 13.19, "interband_onset_eV": null, "reflectance_percent": {"450 nm": 57, "550 nm": 57, "633 nm": 55, "650 nm": 55}, "permittivity_at_633_nm": {"ε1": 9.1, "ε2": 28}, "interband_ε2": {"0.5 eV": 34, "0.75 eV": 39, "1 eV": 38, "1.25 eV": 31, "1.5 eV": 24, "2 eV": 28, "3 eV": 20, "5 eV": 7.5}, "colour_CIELAB": {"L*": 80, "a*": 0, "b*": -1, "C*": 1}, "sunlight_absorbed_by_an_opaque_piece_percent": 44, "daylight_through_a_10_nm_film_percent": 16, "width_of_hyperbolic_range_eV": 0.0, "absorption_of_a_small_sphere_in_water_um2_per_um3": {"400 to 700 nm": 10, "700 to 1350 nm": 4.2}, "mean_interband_ε2_from_800_to_2500_nm": 33}, "structure": {"cell": {"a": 6.682, "b": 8.035, "c": 4.012}, "sites": [["Mn", "4e", 0.25, 0.25, 0], ["Mn", "4h", 0.2329, 0, 0.5], ["Mn", "4j", 0, 0.2603, 0.5], ["Co", "2a", 0, 0, 0], ["Ru", "2b", 0.5, 0, 0]], "relaxed_in": "r²SCAN", "starting_structure": "a calculated one from the Alexandria database"}, "ground_state": {"method": "r²SCAN", "program": "dft", "energy_above_hull_meV_per_atom": 23, "magnetic_order": "ferrimagnetic"}, "notes_on_the_results": {"notes": ["The free electrons' plasma energy is 3.05 eV (3.4 along a, 2.8 along b and 3.0 along c). The plasmon is given for light polarised along a, where the crystal conducts best. That polarisation's ε₁ first rises through zero at 0.56 eV, but with an ε₂ of 32 that is too damped to count as a plasmon. The lowest zero that is sharp, or has little loss, is the plasmon at 13.19 eV.", "Up to 8 eV, the mean ε₂ of the transitions between bands has local peaks of 39 at 0.8 eV and 28 at 2.1 eV. For light polarised along a, the ε₂ of the transitions between bands is already over 1 at 0.3 eV, the lowest energy that is looked at, so no onset is given. A clear window, in which it stays under 1 just above the plasmon, is looked for only where the plasmon lies under 5 eV.", "The absorption of a small sphere of it in water has no strong, clear peak between 0.5 and 5 eV, but rises to 69 μm² per μm³ by 5 eV. The sphere's plasmon needs ε₁ near −3.5 and a small ε₂.", "From 2.61 eV to 2.88 eV, ε₁ is negative for one polarisation and positive for another, and that is the widest of several such stretches. But to count as hyperbolic it has to be larger in size than ε₂ in both, and no such range is 0.05 eV wide. Within that stretch it comes nearest at 2.69 eV, where ε is 1.6 + 23i along a, −1.8 + 25i along b and 0.64 + 24i along c."]}, "run_times": {"this_property": ["r²SCAN single point with independent-particle optics (8 atoms, 768 k-points, 384-point k-mesh for the optics, 143 bands, k·p interpolation between the k-points, spin-polarised): 89 s on 16 vCPUs (AMD EPYC)."]}}